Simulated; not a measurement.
{"formula": "MoP2O7", "space_group": "P2_1/c", "property": "band gap", "method": {"name": "HSE06, without phonons or spin–orbit coupling", "program": "dft", "known_error": "In our one test on a magnet of a 4d or 5d metal HSE06's gap was about 2 eV wider than the measured one, and in 44 magnetic insulators of 3d metals it missed by 0.7 eV on average."}, "notes": ["The least direct gap is taken within one spin.", "HSE06's band edges were sought on its k-mesh, at points where the ground state's bands lie at or near their edges, and where its own levels pointed to a narrower gap. So a place that symmetry doesn't fix is usually taken from those bands, and is only rough.", "An atomic sphere holds only a third to three quarters of a 4d or 5d ion's spin.", "Coordinates of k are in the reciprocal axes of the conventional cell.", "The remaining notes are on the crystal's structure and ground state.", "The gap in r²SCAN+U may be too narrow, but a U on Mo or W can also open a gap in a crystal that is really a metal.", "r²SCAN+U can choose the wrong magnetic order, or give one to a crystal that really has none."], "caution": "Some of these results are doubtful; see the notes after them.", "structure": {"cell": {"a": 7.232, "b": 8.374, "c": 9.535, "beta": 109.72}, "sites": [["Mo", "4e", 0.2267, 0.0056, 0.2512], ["P", "4e", 0.1756, 0.7018, 0.4473], ["P", "4e", 0.4265, 0.2392, 0.5547], ["O", "4e", 0.0448, 0.586, 0.3326], ["O", "4e", 0.139, 0.6257, 0.9014], ["O", "4e", 0.1656, 0.6751, 0.6025], ["O", "4e", 0.2969, 0.1476, 0.0997], ["O", "4e", 0.3223, 0.1809, 0.3963], ["O", "4e", 0.3915, 0.6557, 0.4515], ["O", "4e", 0.4939, 0.6006, 0.8379]], "relaxed_in": "r²SCAN+U (U = 2.7 eV on Mo)", "starting_structure": "a calculated one from the Materials Project"}, "values": {"band_gap_eV": 2.03, "gap_type": "indirect, but nearly direct", "valence_top_at": "zone-boundary point k = (0.5, 0, 0)", "conduction_bottom_at": "near k = (0.25, 0, −0.42)", "least_direct_gap_eV": 2.05, "least_direct_gap_at": "near k = (0.25, 0, −0.42)", "sizes_of_the_largest_moments_within_atomic_spheres_μB": {"Mo": 1.1}}, "ground_state": {"method": "r²SCAN+U", "program": "dft", "energy_above_hull_meV_per_atom": 0, "band_gap_eV": 1.7, "magnetic_order": "ferromagnetic"}, "notes_on_the_results": {"notes": ["Both edges belong to the majority spin.", "HSE06 can hold up moments and open a false gap in a compound of a 4d or 5d metal that is really a metal, as many ruthenates and molybdates are."]}, "run_times": {"this_property": ["HSE06 single point with band energies, 2 runs (40 atoms, 20 k-points, bands at 10 k-points, spin-polarised): 1.7 to 1.8 min each on 32 vCPUs (AMD EPYC).", "PBEsol+U single point, 2 runs (40 atoms, 6 k-points, spin-polarised): 13 to 22 s each on 4 vCPUs.", "PBEsol+U search for the lowest filling of the orbitals (40 atoms, 6 k-points, spin-polarised, light settings): 5.3 min on 4 vCPUs (Intel Xeon).", "Together these used 2.3 vCPU-hours."]}}